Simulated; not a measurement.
{"formula": "Cs3Cr2Br9", "space_group": "P6_3/mmc", "property": "lattice thermal conductivity", "of": {"temperature_K": 300}, "method": {"name": "the phonons' Boltzmann equation with three-phonon, four-phonon and isotope scattering but none by spins, and wave-like tunnelling between branches, on forces from r²SCAN+U+rVV10", "program": "The DFT code, phono3py 4.13 and FourPhonon 1.3, with our own scripts for the force constants", "known_error": "In our test of r²SCAN near 300 K on 44 crystals that are bonded in three dimensions, it lay typically 13% above single crystals' measured values and 50% above polycrystals', and one in ten was off by a factor of 2. None of those was a metal or a magnet, or held hydrogen."}, "notes": ["The conductivity is a mean over directions, for the perfect lattice as it is at 0 K, whether or not that survives to this temperature.", "The force constants were fitted to the forces in 22 randomly displaced supercells, with Born charges found by perturbation theory with PBEsol+U, on the crystal as relaxed in that, with a U of 2.8 eV on Cr.", "The strongest bonds set the cubic forces' share, which says little of a loosely held atom.", "The carriers' medians are weighted by the heat that each mode carries, and that of the free path needn't be the product of the other two. These medians follow whichever modes still carry the heat, so more scattering can raise them.", "Branches are counted from the lowest at each wavevector.", "The phonons' mesh has 243 wavevectors, and a listed mode's share of the heat is that of all its equivalent wavevectors together. The modes nearest Γ also stand for the longer waves that the mesh misses, so their shares, and those of the lowest frequencies, depend on the mesh.", "Tunnelling between branches is in the conductivity, and is left out of the shares of the heat and of the medians.", "An element's sites are numbered in the order in which the structure lists them.", "The heat capacity and the diffusivity too are the vibrations' alone.", "Wavevectors q are in the reciprocal axes of the conventional cell.", "The remaining notes are on the crystal's structure and ground state.", "In our tests on five chlorides and bromides, the gap in r²SCAN with a U was up to 1.5 eV too narrow.", "r²SCAN+U+rVV10 can choose the wrong magnetic order, or give one to a crystal that really has none."], "values": {"conductivity_W_per_m_K": 0.49, "conductivity_by_axis_W_per_m_K": {"a": 0.5, "b": 0.5, "c": 0.47}, "isotopically_pure_conductivity_W_per_m_K": 0.49, "conductivity_in_100_nm_grains_W_per_m_K": 0.42, "conductivity_by_axis_within_one_100_nm_grain_W_per_m_K": {"a": 0.43, "b": 0.43, "c": 0.41}, "frequency_below_which_heat_is_carried_in_100_nm_grains_cm-1": {"50%": 26, "90%": 56}, "percent_of_heat_by_the_lowest_three_branches_in_100_nm_grains": 49, "lattice_thermal_diffusivity_mm2_per_s": 0.39, "isochoric_heat_capacity_MJ_per_m3_K": 1.24, "heat_carriers": {"median_free_path_nm": 12, "median_speed_km_per_s": 1.3, "median_lifetime_ps": 7.7, "percent_of_heat_capacity_that_carries_half_the_heat": 1.0}, "frequency_below_which_heat_is_carried_cm-1": {"50%": 23, "90%": 51}, "percent_of_heat_by_frequency_cm-1": {"0 to 10": 9, "10 to 20": 34, "20 to 30": 23, "30 to 40": 18, "40 to 50": 5, "50 to 60": 3, "60 to 70": 2, "70 to 80": 1, "over 80": 5}, "percent_of_heat_by_branch": {"1": 17, "2": 21, "3": 15, "4": 6, "5": 13, "6": 6, "7 to 84": 21}, "modes_that_carry_the_most_heat": [{"branch": 3, "at": "q = (1/9, 0, 0)", "equivalent_wavevectors": 6, "frequency_cm-1": 15, "speed_km_per_s": 2.5, "lifetime_ps": 22, "percent_of_heat": 6.8}, {"branch": 2, "at": "q = (1/9, 0, 1/3)", "equivalent_wavevectors": 12, "frequency_cm-1": 13, "speed_km_per_s": 1.5, "lifetime_ps": 23, "percent_of_heat": 5.0}, {"branch": 1, "at": "q = (1/9, 0, 1/3)", "equivalent_wavevectors": 12, "frequency_cm-1": 11, "speed_km_per_s": 1.4, "lifetime_ps": 20, "percent_of_heat": 3.5}, {"branch": 2, "at": "q = (1/9, 0, 0)", "equivalent_wavevectors": 6, "frequency_cm-1": 8, "speed_km_per_s": 1.4, "lifetime_ps": 35, "percent_of_heat": 3.5}, {"branch": 1, "at": "q = (1/9, 0, 0)", "equivalent_wavevectors": 6, "frequency_cm-1": 7, "speed_km_per_s": 1.2, "lifetime_ps": 41, "percent_of_heat": 3.1}, {"branch": 5, "at": "q = (0, 0, 1/3)", "equivalent_wavevectors": 2, "frequency_cm-1": 15, "speed_km_per_s": 2.4, "lifetime_ps": 25, "percent_of_heat": 3.1}, {"branch": 5, "at": "q = (1/9, 0, 1/3)", "equivalent_wavevectors": 12, "frequency_cm-1": 19, "speed_km_per_s": 1.6, "lifetime_ps": 11, "percent_of_heat": 2.7}, {"branch": 5, "at": "q = (1/9, 1/9, 1/3)", "equivalent_wavevectors": 12, "frequency_cm-1": 27, "speed_km_per_s": 2.1, "lifetime_ps": 7.8, "percent_of_heat": 2.5}], "heat_capacity_weighted_anharmonic_linewidth_percent_of_frequency": 3.8, "cubic_forces_at_classical_thermal_displacements_percent_of_harmonic": 22, "four_phonon_percent_of_heat_carrying_phonons_scattering": 12, "tunnelling_percent_of_conductivity": 20}, "structure": {"cell": {"a": 7.481, "c": 18.653}, "sites": [["Cs", "2b", 0, 0, 0.25], ["Cs", "4f", "1/3", "2/3", 0.076], ["Cr", "4f", "1/3", "2/3", 0.6605], ["Br", "6h", 0.5124, 0.0248, 0.25], ["Br", "12k", 0.174, 0.348, 0.5895]], "relaxed_in": "r²SCAN+U+rVV10 (U = 1 eV on Cr)", "starting_structure": "a measured one from the Crystallography Open Database"}, "ground_state": {"method": "r²SCAN+U+rVV10", "program": "dft", "energy_above_hull_meV_per_atom": 0, "magnetic_order": "antiferromagnetic"}, "notes_on_the_results": {"notes": ["The forces are those of the antiferromagnetic state that was calculated, at 0 K. Its spins then have less symmetry than the crystal, so the fit averages the force constants over their domains, and misses the harmonic forces by 0.4%. Heat that the spins carry is left out, and so is their scattering of phonons. That scattering would lower the lattice's part, above all where the spins are disordered. In our test at 300 K, MnF₂, MnO and MnTe, and NiO and Fe₂O₃ with a U, came out at 0.7 to 1.4 times their measured conductivities, but Cr₂O₃ at 3.4 times.", "The conductivity would be 14% higher without four-phonon scattering, and unchanged in the relaxation-time approximation.", "Our own correction for the longest sound waves, which phono3py's mesh samples poorly, gives 11% of the conductivity.", "The grains' walls are taken to scatter every phonon. The conductivity in grains includes 0.10 W/(m K) of tunnelling, which was calculated again with the walls' scattering added to the modes' widths. The values by axis within one grain include tunnelling.", "Tunnelling isn't calculated again for the mean values without four-phonon scattering and with one isotope of each element, but is held at 0.10 W/(m K).", "By the fitted force constants, the lowest optical mode at Γ is 21 cm⁻¹, moving the atoms mostly perpendicular to c, with 62% of its kinetic energy on Br (34% on Br2 and 28% on Br1) and 28% on Cs (16% on Cs1 and 12% on Cs2); and the lowest mode of the waves that double the cell, at A, is 11 cm⁻¹, moving the atoms mostly perpendicular to c, with 59% of its kinetic energy on Br (40% on Br2 and 19% on Br1) and 33% on Cs (23% on Cs2 and 10% on Cs1). Under 40 cm⁻¹ the fit can be off by tens of cm⁻¹, and can hide a weak instability. A mode can be low because its atoms are heavy, so these shares needn't show which atom is held most loosely.", "A separate calculation of its harmonic spectrum, by frozen waves, found no imaginary mode at its own wavevectors."]}, "run_times": {"this_property": ["Drawing of randomly displaced supercells: 2 s on 4 vCPUs (AMD EPYC).", "r²SCAN+U+rVV10 single point, 26 runs (spin-polarised): from 37 s (168 atoms, 1 k-point) to 4.1 min (280 atoms, 2 k-points) on 16 vCPUs (AMD EPYC), summing to 50 min.", "PBEsol+U single point, 2 runs (56 atoms, spin-polarised): 14 s (6 k-points) and 40 s (30 k-points) on 16 vCPUs (AMD EPYC).", "PBEsol+U relaxation (56 atoms, 6 k-points, spin-polarised, 5 steps): 27 s on 16 vCPUs (AMD EPYC).", "PBEsol+U single point with band energies, 2 runs (56 atoms, 30 k-points, spin-polarised): 70 s (bands at 17 k-points) and 72 s (bands at 28 k-points) on 16 vCPUs (AMD EPYC).", "PBEsol+U DFPT permittivity and Born charges with their ground state (56 atoms, 12 k-points, further k-points of its own for the field's response, spin-polarised): 2.5 min on 16 vCPUs (AMD EPYC).", "phono3py and FourPhonon, phonon Boltzmann transport with three-phonon scattering and randomly sampled four-phonon processes, after a fit of force constants to given forces (28 atoms, 243 three-phonon q-points): 3.6 min on 16 vCPUs (AMD EPYC).", "Together these used 16 vCPU-hours."]}}